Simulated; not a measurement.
{"formula": "KCdRuCl6", "space_group": "P312", "property": "refractive index and optical absorption", "method": {"name": "r²SCAN+rVV10 by independent particles, moved to HSE06's gap, without excitons, local fields, phonons or spin–orbit coupling", "program": "dft", "known_error": "We have no test on magnets, and in our tests on 54 other crystals with direct gaps over 1.2 eV, it missed the refractive index measured below the gap by 3% on average."}, "notes": ["The onsets share the error of HSE06's gap. In our one test on a magnet of a 4d or 5d metal HSE06's gap was about 2 eV wider than the measured one, and in 44 magnetic insulators of 3d metals it missed by 0.7 eV on average.", "The remaining notes are on the crystal's structure and ground state.", "Without a U, the gap in r²SCAN+rVV10 of a compound with moments on an open d shell can be several times too narrow.", "r²SCAN+rVV10 can choose the wrong magnetic order, or give one to a crystal that really has none."], "caution": "Some of these results are doubtful; see the notes after them.", "values": {"refractive_index_at_long_wavelengths": 1.83, "electronic_permittivity": 3.36, "refractive_index_at_589_nm": 1.96, "refractive_index_at_589_nm_by_polarisation": {"across c": 2.02, "along c": 1.82}, "birefringence_at_long_wavelengths": 0.086, "birefringence_at_589_nm": 0.278, "abbe_number": null, "onset_of_direct_absorption_at_1_per_μm_eV": 2.19, "onset_above_band_gap_eV": 0.13, "onset_of_direct_absorption_at_10_per_μm_eV": 3.33, "direct_absorption_at_589_nm_per_μm": 0.26, "efficiency_of_an_ideal_solar_cell_0.5_μm_thick_by_direct_absorption_percent": 11.8}, "structure": {"cell": {"a": 6.523, "c": 6.643}, "sites": [["K", "1a", 0, 0, 0], ["Cd", "1d", "1/3", "2/3", 0.5], ["Ru", "1f", "2/3", "1/3", 0.5], ["Cl", "6l", 0.3751, 0.0302, 0.2952]], "relaxed_in": "r²SCAN+rVV10", "starting_structure": "a calculated one from the Alexandria database"}, "ground_state": {"method": "r²SCAN+rVV10", "program": "dft", "energy_above_hull_meV_per_atom": 36, "magnetic_order": "antiferromagnetic"}, "notes_on_the_results": {"notes": ["Every transition is moved up by 1.50 eV, which makes the least direct gap 2.06 eV, as in HSE06. That is also its band gap.", "The transition across r²SCAN+rVV10's least direct gap is forbidden or nearly so: its Kane energy 2|p|²/m is under 0.01 eV. No transition at that point up to 3.0 eV higher has a mean Kane energy of 1 eV.", "Some polarisation reaches 1 per μm at 2.13 eV, but from 2.83 to 3.28 eV none does, and only at 3.30 eV do they all. By axis, it is first reached at 2.18 eV across c and 3.28 eV along c. In between, the strongest absorption falls back to 0.00 per μm, at 2.98 eV.", "Up to 9 eV, the mean ε₂, smoothed by 0.1 eV, has 8 peaks, of which the lowest in energy and the most prominent are 0.41 at 2.3 eV, 1.2 at 4.4 eV, 3.3 at 6.3 eV and 4.9 at 7.5 eV.", "Light of 589 nm lies above the direct gap, so the index there is the real part of a complex one, which we haven't tested and which can change fast with the wavelength. The mean index rises by 0.0222 from 656 to 486 nm, for an Abbe number of 43.4, which doesn't count, since the crystal absorbs at or near those wavelengths.", "Sunlight (AM1.5G) offers 13.3 mA/cm² above the band gap of 2.06 eV, of which a film 500 nm thick on a mirror, with no reflection at its front, absorbs 7.4. With only the radiative loss of a perfect absorber with that gap, a film's efficiency would be 11.8%. That is as uncertain as the absorption near the edge.", "The shift exceeds the gap that it corrects, so the strength of the absorption near the edge is uncertain. Where that absorption is strong, the index is uncertain too, even at long wavelengths. In a magnet one shift for all transitions is crude, and those within an ion's own shell, which colour many such crystals, are missing.", "The order of its spins splits polarisations that the given structure makes alike, so the spread of the onsets is unsure, and the birefringence may owe something to that order.", "A weaker band lies below the main absorption, and the onset at 1 per μm may be either's.", "The remaining notes are on the crystal's structure and ground state.", "The ground state leaves out spin–orbit coupling, which is strong on Ru, and can change or remove the moments, and with them the order and any gap."]}, "run_times": {"this_property": ["HSE06 single point with band energies (18 atoms, 18 k-points, bands at 4 k-points, spin-polarised): 3.0 min on 16 vCPUs (Intel Xeon).", "r²SCAN+rVV10 single point with independent-particle optics (18 atoms, 96 k-points, 185 bands, k·p interpolation between the k-points, spin-polarised): 4.4 min on 16 vCPUs (Intel Xeon).", "r²SCAN+rVV10 single point with independent-particle optics (18 atoms, 96 k-points, 1 k-point for the optics, 38 empty bands, spin-polarised): 1.7 min on 16 vCPUs (Intel Xeon).", "Together these used 2.4 vCPU-hours."]}}